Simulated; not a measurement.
{"formula": "HfTiPd14", "space_group": "P4/mmm", "property": "plasma frequency and Fermi velocity", "method": {"name": "r²SCAN", "program": "The DFT code and BoltzTraP2 26.3.1", "known_error": "In our tests on 28 metals, its plasma frequencies missed the measured ones by 13% in the median and were mostly too high, most of all in the magnets Fe and FeSn, at 1.7 and 2.6 times the measured."}, "notes": ["The sums over the Fermi surface are at 300 K, without spin–orbit coupling. The plasma frequency is Drude's, unscreened. All electrons are taken to have one mean free path λ, which isn't calculated. Correlations that make electrons heavier are left out."], "caution": "Some of these results are doubtful; see the notes after them.", "values": {"plasma_frequency_eV": 3.99, "rms_fermi_velocity_1e5_m_per_s": 3.2, "resistivity_times_mean_free_path_1e-16_ohm_m2": 12.1, "lowest_plasma_frequency_eV": 3.54, "highest_plasma_frequency_eV": 4.19, "resistivity_times_mean_free_path_along_best_axis_1e-16_ohm_m2": 11.2, "resistivity_times_mean_free_path_along_worst_axis_1e-16_ohm_m2": 14.1}, "structure": {"cell": {"a": 5.563, "c": 7.835}, "sites": [["Hf", "1a", 0, 0, 0], ["Ti", "1c", 0.5, 0.5, 0], ["Pd", "1b", 0, 0, 0.5], ["Pd", "1d", 0.5, 0.5, 0.5], ["Pd", "2e", 0, 0.5, 0.5], ["Pd", "2f", 0, 0.5, 0], ["Pd", "8r", 0.2523, 0.2523, 0.2449]], "relaxed_in": "r²SCAN", "starting_structure": "a calculated one from the Alexandria database"}, "ground_state": {"method": "r²SCAN", "program": "dft", "energy_above_hull_meV_per_atom": 33, "magnetic_order": "none"}, "notes_on_the_results": {"notes": ["The plasma frequency is 4.19 eV in the ab plane and 3.54 along c, with a root mean square of 3.99. On their own k-mesh, these sums have 0.90 states per eV and atom at the Fermi level.", "The resistivity times λ is 11.2 × 10⁻¹⁶ Ω m² in the ab plane and 14.1 along c, with a harmonic mean of 12.1.", "A check of the slopes at some points suggests that the interpolation makes the plasma frequency about 3% too low."]}, "run_times": {"this_property": ["r²SCAN single point with band energies, 40 runs (16 atoms, 245 k-points): from 18 s (bands at 40 k-points) to 86 s (bands at 524 k-points) on 16 vCPUs, summing to 34 min.", "BoltzTraP2, band interpolation and Boltzmann transport, 5 runs (16 atoms, 14 bands): from 4 s (40 irreducible k-points) to 21 s (1,404 irreducible k-points) on 4 vCPUs (AMD EPYC), summing to 46 s.", "BoltzTraP2, band interpolation and Boltzmann transport, 2 runs (16 atoms, 14 bands): 69 s (3,672 irreducible k-points) and 10 min (10,115 irreducible k-points) on 32 vCPUs (AMD EPYC).", "Together these used 15 vCPU-hours."]}}